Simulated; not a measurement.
{"step": "Zn(Me-amd)* → Zn* + Me-amd*", "abbreviations": {"Me-amd": "N,N'-dimethylacetamidinate, C4H9N2"}, "face": "Co(0001)", "about": "Part of a network of reactions for the thermal atomic layer deposition of Co on itself. The slab was cut from the crystal at rev-vdW-DF2's lattice (a = 2.478, c = 4.003 Å), and is 6.0 Å thick, with its lowest 50% of atoms held. It's a magnet in rev-vdW-DF2, with up to 1.7 μB on an atom, and the learned potentials that proposed its structures take no spin. In rev-vdW-DF2's tests of this slab with Cl, CO and an adatom, a finer k-mesh than the energies' moved an energy of adsorption by up to 0.02 eV (1.2%), a wider cell (where the site was the same) by 0.01 eV (0.7%), and more held layers by 0.02 eV (0.9%), where the percentages are of those energies' mean size. r²SCAN+rVV10 makes the clean slab a stronger magnet than rev-vdW-DF2 does (1.80 μB an atom against 1.67), and can stand apart on it: counted from CH₄ and H₂, it puts a C atom 0.67 eV higher, against at most 0.13 on the pure metals without spin.", "method": "Plane-wave PAW DFT in our DFT code. rev-vdW-DF2 made the structures and vibrations, from starts that learned potentials proposed, and r²SCAN+rVV10, optB88-vdW and RPBE are single points on those structures. optB88-vdW is close kin to rev-vdW-DF2, so their agreement shows little, and RPBE has no dispersion, so it binds large fragments too weakly. A star marks what is adsorbed. Each fragment is alone in its cell on a clean face, where a film that grows is crowded and rough. Energies are electronic, with no zero-point energy unless they say so. The slab is Co64, with its lowest 32 atoms held, in a cell of 0.85 nm² by 22.5 Å, with a dipole correction. Its k-mesh is 2×2 shifted for structures and 3×3 shifted for energies, which are extrapolated from a Gaussian smearing of 0.2 eV. Each energy had a search for lower electronic states. rev-vdW-DF2's also tested for a magnet, and the other methods have spin only where it found one. Wavenumbers are with the slab held still, so by the reduced mass the stretch of a bond to one of its atoms is too low, by up to about half where that atom is much the lighter. Reactants and products are each at their lowest found, and apart, from runs that aren't among those timed here. Atoms count as bonded within 1.22 times the sum of their covalent radii plus 0.1 Å, and hollows of different stacking aren't told apart.", "search": "The learned potential PET-MAD began 32 scans, and refined the lowest, which it also tried at 24 other places. Another learned potential climbed from 32 copies of the lowest tops. DFT tried 3 of the lowest paths, and a lower one may exist. Moves between sites and conformers are taken to be faster than the step. One calculator jumped between all these structures, which is the likely cause of any warning on its trajectory's energy.", "known_errors": ["Against 15 barriers of small molecules on Ru, Rh, Ir and NiAl, derived from measurements (three are those of functionals that match molecular beams, one of them RPBE), the mean absolute error was 0.41 eV (46% of the mean size) in rev-vdW-DF2, 0.50 (55%) in r²SCAN+rVV10, 0.35 (39%) in optB88-vdW and 0.16 (18%) in RPBE. On average rev-vdW-DF2 put the 7 from the gas 0.56 eV (77%) too low, the 5 splittings on the surface 0.29 eV (31%) too low and the 3 recombinations 0.28 eV (22%) too high. In rev-vdW-DF2, 29 differences between them of over 0.2 eV (0.87 on average) were 58% off, and 86% had the right sign. So rev-vdW-DF2 missed our pass mark (0.2 eV and 25%, with differences under 50% off and 85% right in sign). RPBE met it. Trends between faces are barely tested. No measured case had a halogen, a precursor or a large ligand, or was on Mo or a silicide.", "In all 26 whole reactions that were checked against tabulated enthalpies (of metal halides, carbonyls and RuO₄), all four methods put the way from the gaseous precursor to the film too far uphill, by a mean 1.6 to 1.9 eV a molecule (47% to 57% of the mean size). Their spread doesn't show this error, and how it's shared among the steps is unknown.", "A random 162 steps were searched again on PET-MAD alone, about three times as hard and from another seed. In rev-vdW-DF2 its top was over 0.1 eV lower (about 14% of a typical barrier) in 24, and that much higher in 11. Only 10 of the lower ones were converged saddles that lead to the products, and those were at most 0.5 eV lower.", "As a test of the program alone, VASP made r²SCAN+rVV10 single points on the same structures for 1099 steps of smaller fragments without spin. Its barriers differed from our DFT code's by a mean 0.004 eV (0.6% of their mean size), and by at most 0.03."], "outcome": "The top is a saddle that was converged on DFT's forces, with a negative curvature along its mode. DFT relaxations from its two sides gave the structures before and after it. Those could stop at 0.05 eV/Å, so either may be a shelf and no true minimum.", "top_above_the_reactants_eV": {"rev-vdW-DF2": 0.01, "r²SCAN+rVV10": 0.18, "optB88-vdW": 0.11, "RPBE": 0.7, "range": "0.69 eV, 276% of their mean size (0.17 eV without RPBE)"}, "reaction_energy_eV": {"rev-vdW-DF2": -0.47, "r²SCAN+rVV10": -0.34, "optB88-vdW": -0.42, "RPBE": -0.11, "range": "0.36 eV, 107% of their mean size (0.13 eV without RPBE)", "signs": "agree"}, "rates": {"about": "By transition-state theory, at kT/h over the highest in free energy of the top and the two sides, with no tunnelling, diffusion or count of equivalent paths. Where two fragments meet, a constant is per site, and is to be multiplied by both coverages. The adsorbate's atoms vibrate harmonically on a rigid slab, with imaginary modes and those under 50 cm⁻¹ raised to that, which understates the entropy of what is loosely bound.", "°C": [200, 300, 400], "forward": {"rev-vdW-DF2_zero_point_change_to_the_top_eV": -0.04, "rev-vdW-DF2_prefactor_over_the_top_at_300_°C_per_s": "1.9e+11", "log10_rate_constant_per_s": {"rev-vdW-DF2": [11.5, 11.5, 11.5], "r²SCAN+rVV10": [9.8, 10.1, 10.3], "optB88-vdW": [10.5, 10.6, 10.7], "RPBE": [4.2, 5.5, 6.3], "range": [7.3, 6.0, 5.2], "range_without_RPBE": [1.7, 1.4, 1.2]}}, "backward": {"rev-vdW-DF2_zero_point_change_to_the_top_eV": -0.03, "rev-vdW-DF2_prefactor_over_the_top_at_300_°C_per_s": "2.0e+11", "log10_rate_constant_per_s": {"rev-vdW-DF2": [6.5, 7.3, 7.9], "r²SCAN+rVV10": [6.1, 7.0, 7.7], "optB88-vdW": [6.0, 6.9, 7.6], "RPBE": [3.1, 4.5, 5.5], "range": [3.4, 2.8, 2.4], "range_without_RPBE": [0.5, 0.4, 0.3]}}}, "in_rev-vdW-DF2": {"apart": {"Zn(Me-amd)*": "Zn to 3 Co; N to 1 Co", "Zn*": "Zn to 3 Co", "Me-amd*": "N to 2 Co; N to 1 Co"}, "along_the_path": {"before": {"eV_against_the_top_on_the_structures_mesh": -0.01, "parting_Zn1–N12_Å": 2.17, "bonded": "Zn to 3 Co; N to 2 Co; C to 1 Co; N to 1 Co"}, "top": {"eV_against_the_top_on_the_structures_mesh": 0.0, "parting_Zn1–N12_Å": 2.34, "bonded": "Zn to 3 Co; N to 2 Co; C to 1 Co; N to 1 Co"}, "after": {"eV_against_the_top_on_the_structures_mesh": -0.3, "parting_Zn1–N12_Å": 4.14, "bonded": "Zn to 3 Co; N to 2 Co (×2); C to 1 Co"}}, "at_the_top": {"bonds_to_the_slab_Å": {"Zn1–Co(s)": [2.38, 2.44, 2.76], "N6–Co(s)": [1.98, 2.0], "C7–Co(s)": [2.06], "N12–Co(s)": [2.06]}, "own_bonds_Å": {"C2–N6": 1.48, "N6–C7": 1.42, "C7–C8": 1.51, "Zn1–N12": 2.34, "C7–N12": 1.39, "N12–C13": 1.47}, "bader_charge_e": -0.5, "bader_charges_e": {"Zn1": 0.25, "C2": 0.31, "N6": -1.04, "C7": 0.63, "C8": 0.02, "N12": -1.06, "C13": 0.29}, "work_function_eV": {"clean": 5.21, "with_it": 3.74}, "d_band_centre_of_the_bonded_atoms_when_clean_eV": -1.39, "moment_of_the_cell_μB": {"clean": 106.89, "with_it": 105.82}, "largest_move_of_a_slab_atom_Å": 0.21, "wavenumbers_cm-1": "21 74 99 123 128 142 162 193 210 215 239 254 276 286 336 355 493 516 575 735 888 990 1000 1046 1070 1072 1086 1118 1205 1272 1345 1384 1386 1398 1409 1421 1424 1429 1447 2860 2895 2904 2924 2958 2965 2979 2997 3034", "structure_Å": "Zn1 0.00 0.00 2.00; C2 -0.11 3.57 2.72; H3 0.39 4.41 3.22; H4 -1.06 3.93 2.30; H5 -0.35 2.79 3.47; N6 0.72 3.00 1.64; C7 1.96 2.45 2.06; C8 2.77 3.23 3.07; H9 2.41 3.03 4.10; H10 3.83 2.97 3.02; H11 2.67 4.31 2.87; N12 2.08 1.07 1.98; C13 3.10 0.42 2.82; H14 4.11 0.84 2.67; H15 3.14 -0.65 2.55; H16 2.83 0.51 3.89; Co(s) -1.24 -0.19 -0.01; Co(s) 1.35 -0.16 -0.02; Co(s) -0.04 1.99 0.09; Co(s) 1.24 4.10 0.08; Co(s) 2.61 1.92 0.18"}}, "doubts": ["Some of these results are doubtful; see the notes after them."], "notes_on_the_results": {"doubts": ["On a rigid slab the saddle has no imaginary mode, so its lowest one is left out of the rates."]}, "run_times": ["a search for a fragment's poses with the learned potential PET-MAD (80 atoms): 843 s on 16 vCPUs (Intel Xeon).", "a search for a step's saddles with the learned potential PET-MAD (80 atoms): 963 s on 16 vCPUs (AMD EPYC).", "rev-vdW-DF2 search for a saddle and its ends in our DFT code, with the learned potential PET-MAD choosing the steps, 2 runs (80 atoms): 335 to 1,441 s each on 16 vCPUs (AMD EPYC).", "rev-vdW-DF2 relaxation of a slab in our DFT code (64 atoms): 82 s on 16 vCPUs (Intel Xeon).", "rev-vdW-DF2 single point on a slab in our DFT code, with a search for lower electronic states, 3 runs (64 to 80 atoms): 138 to 294 s each on 16 vCPUs (AMD EPYC, Intel Xeon).", "r²SCAN+rVV10 single point on a slab in our DFT code, with a search for lower electronic states, 2 runs (64 to 80 atoms): 241 to 623 s each on 16 vCPUs (AMD EPYC, Intel Xeon).", "optB88-vdW single point on a slab in our DFT code, with a search for lower electronic states, 2 runs (64 to 80 atoms): 210 to 277 s each on 16 vCPUs (AMD EPYC, Intel Xeon).", "RPBE single point on a slab in our DFT code, with a search for lower electronic states, 2 runs (64 to 80 atoms): 124 to 164 s each on 16 vCPUs (AMD EPYC).", "searches for saddles and their ends with a learned potential, and not DFT (80 atoms): 18 s on one shared H100.", "rev-vdW-DF2 force constants of an adsorbate by finite differences in our DFT code, 3 runs (80 atoms): 567 to 3,558 s each on 16 vCPUs (AMD EPYC, Intel Xeon)."]}